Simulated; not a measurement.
{"formula": "YRuO3", "space_group": "Pnma", "property": "electronic permittivity and Born charges", "method": {"name": "HSE06 perturbation theory, with the ions held, on the structure from r²SCAN, in its magnetic order", "program": "dft", "known_error": "In our tests of HSE06 on 15 magnetic insulators, beside four in which it gave no value or didn't finish, the electronic permittivity was typically 6% from the measured one, and no crystal's mean error was much over 10%, except in two compounds of Eu, whose values were 20 and 51% too high, but no tested crystal had a moment on a 4d or 5d metal."}, "notes": ["The indices and the reflectance, at normal incidence, hold well below the gap and above the vibrations, and the polarisability is by Clausius and Mossotti's relation. A single permittivity is a mean over directions, and the single index and the reflectance follow from the mean electronic permittivity. The principal indices are listed lowest first, and the birefringence is their spread.", "Tensors have x along a and y in the plane of a and b, and a Born tensor is that of the atom at its site's listed position, with a row for each direction of the field. An element's sites are numbered in the structure's order.", "The structure's stability wasn't tested in HSE06.", "The remaining notes are on the crystal's structure and ground state.", "r²SCAN can choose the wrong magnetic order, or give one to a crystal that really has none."], "caution": "Some of these results are doubtful; see the notes after them.", "structure": {"cell": {"a": 5.897, "b": 7.504, "c": 5.168}, "sites": [["Y", "4c", 0.0809, 0.25, 0.4678], ["Ru", "4a", 0, 0, 0], ["O", "4c", 0.4403, 0.25, 0.6303], ["O", "8d", 0.1877, 0.5583, 0.6774]], "relaxed_in": "r²SCAN", "starting_structure": "a calculated one from the Materials Cloud three-dimensional crystals database, as copied in the data set Massive Atomic Diversity"}, "values": {"electronic_permittivity": 6.46, "refractive_index": 2.54, "principal_refractive_indices": [2.505, 2.557, 2.564], "birefringence": 0.059, "reflectance_below_the_gap": 0.19, "electronic_polarisability_Å3_per_formula_unit": 8.81, "electronic_permittivity_tensor": [[6.57, 0, 0], [0, 6.27, 0], [0, 0, 6.54]], "born_charges_e": [{"site": "Y", "mean": 4.01, "tensor": [[3.98, 0, 0.16], [0, 3.92, 0], [0.4, 0, 4.13]]}, {"site": "Ru", "mean": 2.66, "tensor": [[2.45, -0.69, -1.23], [-0.92, 2.86, -0.88], [-0.56, -0.24, 2.67]]}, {"site": "O1", "mean": -2.31, "tensor": [[-1.52, 0, -0.73], [0, -3.48, 0], [-0.69, 0, -1.91]]}, {"site": "O2", "mean": -2.18, "tensor": [[-2.45, 0.02, 0.9], [0.03, -1.65, -0.03], [0.96, -0.08, -2.44]]}]}, "ground_state": {"method": "r²SCAN", "program": "dft", "energy_above_hull_meV_per_atom": 76, "magnetic_order": "antiferromagnetic"}, "notes_on_the_results": {"notes": ["Where the gap without exact exchange is narrow or closed, as it is here, HSE06's electronic permittivity can be far off.", "The remaining notes are on the crystal's structure and ground state.", "Without a U, the gap in r²SCAN of a compound with moments on an open d shell can be several times too narrow.", "The ground state leaves out spin–orbit coupling, which is strong on Ru, and can change or remove the moments, and with them the order and any gap."]}, "run_times": {"this_property": ["HSE06 single point (20 atoms, 36 k-points, spin-polarised): 5.3 min on 16 vCPUs (Intel Xeon).", "HSE06 DFPT permittivity and Born charges with their ground state (20 atoms, 36 k-points, spin-polarised): 60 min on 16 vCPUs (AMD EPYC).", "Together these used 17 vCPU-hours."]}}